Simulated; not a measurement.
{"formula": "Na3Li3In2F12", "space_group": "Ia-3d", "property": "phonon spectrum", "method": {"name": "harmonic phonons by finite displacements in r²SCAN", "program": "The DFT code for the forces and phonopy 4.13 for the interpolation, with our own scripts for the force constants and sums", "known_error": "In our tests of r²SCAN on insulators without moments, the highest optical frequency at Γ, without any longitudinal shift, was typically 1.3% from the measured one (91 crystals) and the entropy at 298 K 1.2% (62), with nine in ten within about 6 and 4%, but one soft polar mode was 30% too low."}, "notes": ["The force constants are from frozen waves at 2 distinct wavevectors, on a superlattice that is at least 12 Å across.", "The LO–TO splitting is from Born charges and ε∞ found by perturbation theory with r²SCAN.", "The sums over the modes are given whether or not the crystal survives to each temperature, and leave out anharmonicity and thermal expansion.", "An instability between the calculated wavevectors could be missed, as could a weak one to a uniform strain.", "The Debye temperature is that of a Debye spectrum with the same mean frequency, and can lie far from the usual one, which rests on the sound waves.", "The dispersion's lines are in the reciprocal axes of the conventional cell, and run from Γ up to the wave that doubles the primitive cell. A point with * is interpolated, which is least sure for the lowest branches, and can make a real mode imaginary. At ζ = 0 the longitudinal modes have their shift for that direction. Only the lowest and the highest modes are listed, and … stands for the rest.", "The remaining notes are on the crystal's structure and ground state.", "The gap of a halide in r²SCAN is typically 25 to 35% too narrow, by our tests."], "values": {"has_imaginary_modes": false, "highest_frequency_cm-1": 601, "optical_frequencies_at_gamma_cm-1": [53, 53, 53, 60, 61, 61, 61, 65, 65, 65, 84, 84, 84, 84, 84, 98, 98, 98, 100, 100, 100, 106, 106, 106, 107, 107, 107, 107, 107, 112, 112, 113, 121, 121, 121, 122, 122, 122, 129, 129, 129, 130, 130, 130, 130, 134, 134, 134, 135, 135, 135, 142, 142, 142, 144, 144, 144, 146, 146, 146, 153, 153, 156, 156, 156, 156, 157, 157, 157, 162, 166, 166, 167, 170, 170, 170, 174, 174, 174, 180, 180, 180, 183, 183, 183, 183, 183, 183, 183, 183, 185, 185, 185, 187, 192, 192, 192, 195, 195, 197, 198, 198, 198, 199, 199, 206, 206, 206, 206, 206, 206, 212, 212, 212, 213, 213, 213, 219, 219, 220, 220, 220, 222, 228, 228, 228, 229, 229, 229, 236, 245, 245, 245, 246, 246, 246, 258, 258, 258, 259, 259, 260, 260, 260, 260, 263, 263, 276, 276, 286, 286, 286, 300, 357, 357, 357, 366, 366, 366, 385, 385, 385, 387, 387, 387, 400, 400, 410, 410, 410, 422, 422, 422, 434, 434, 434, 437, 437, 438, 440, 440, 445, 445, 445, 448, 448, 448, 454, 454, 454, 458, 458, 458, 473, 473, 473, 473, 473, 473, 478, 478, 478, 480, 480, 480, 489, 493, 493, 493, 496, 503, 503, 503, 506, 506, 506, 506, 506, 511, 521, 521, 521, 535, 535, 535, 535, 541, 541, 541, 551, 551, 551, 573, 586, 599, 599, 599], "frequencies_at_zone_boundary_cm-1": {"H": [52, 52, 52, 52, 52, 52, 52, 52, 52, 52, 62, 62, 80, 80, 84, 84, 84, 84, 84, 84, 96, 96, 96, 96, 96, 96, 110, 110, 110, 110, 110, 110, 121, 121, 121, 121, 125, 125, 125, 125, 125, 125, 128, 128, 128, 128, 136, 136, 139, 139, 139, 139, 139, 139, 145, 145, 145, 145, 145, 145, 156, 156, 156, 156, 156, 156, 156, 156, 156, 156, 157, 157, 160, 160, 160, 160, 160, 160, 168, 168, 168, 168, 168, 168, 174, 174, 174, 174, 177, 177, 177, 177, 177, 177, 181, 181, 188, 188, 188, 188, 197, 197, 197, 197, 197, 197, 205, 205, 205, 205, 205, 205, 214, 214, 214, 214, 214, 214, 234, 234, 234, 234, 236, 236, 239, 239, 239, 239, 239, 239, 239, 239, 244, 244, 244, 244, 244, 244, 250, 250, 250, 250, 250, 250, 255, 255, 255, 255, 255, 255, 279, 279, 279, 279, 279, 279, 365, 365, 365, 365, 370, 370, 370, 370, 370, 370, 405, 405, 416, 416, 416, 416, 416, 416, 427, 427, 427, 427, 431, 431, 431, 431, 431, 431, 441, 441, 445, 445, 445, 445, 445, 445, 467, 467, 467, 467, 473, 473, 473, 473, 473, 473, 492, 492, 492, 492, 497, 497, 497, 497, 497, 497, 501, 501, 502, 502, 502, 502, 502, 502, 505, 505, 505, 505, 505, 505, 545, 545, 545, 545, 545, 545, 567, 567, 590, 590, 590, 590, 590, 590]}, "dispersion_cm-1": {"(ζ, 0, 0)": {"ζ = 0": [0, 0, 0, 53, 53, 53, 60, 61, 61, 61, 65, 65, 65, 84, 84, 84, 84, 84, 98, 98, 98, 100, 100, 100, 106, 106, 106, 107, 107, 107, 107, 107, 112, 112, 113, "…", 551, 551, 551, 573, 586, 598, 599, 599, 599], "ζ = 1/2*": [29, 29, 50, 55, 55, 58, 59, 60, 63, 63, 64, 67, 67, 72, 75, 75, 85, 87, 88, 88, 92, "…", 578, 587, 594, 595, 595, 597], "ζ = 1": [52, 52, 52, 52, 52, 52, 52, 52, 52, 52, 62, 62, 80, 80, 84, 84, 84, 84, 84, 84, 96, 96, 96, 96, 96, 96, 110, 110, 110, 110, 110, 110, 121, 121, 121, 121, 125, 125, 125, 125, 125, 125, 128, 128, 128, 128, 136, 136, 139, 139, 139, 139, 139, 139, 145, 145, 145, 145, 145, 145, 156, 156, 156, 156, 156, 156, 156, 156, 156, 156, "…", 502, 502, 502, 502, 502, 502, 505, 505, 505, 505, 505, 505, 545, 545, 545, 545, 545, 545, 567, 567, 590, 590, 590, 590, 590, 590]}, "(ζ, ζ, 0)": {"ζ = 0": [0, 0, 0, 53, 53, 53, 60, 61, 61, 61, 65, 65, 65, 84, 84, 84, 84, 84, 98, 98, 98, 100, 100, 100, 106, 106, 106, 107, 107, 107, 107, 107, 112, 112, 113, "…", 551, 551, 551, 573, 586, 598, 599, 599, 599], "ζ = 1/4*": [21, 25, 39, 52, 57, 57, 59, 59, 62, 66, 66, 68, 68, 71, 77, "…", 587, 592, 595, 599, 601], "ζ = 1/2*": [39, 39, 47, 47, 58, 58, 62, 62, 65, 65, 67, 67, 73, 73, 77, 77, 81, 81, 87, 87, 89, 89, 92, 92, 104, 104, 107, 107, 109, 109, "…", 547, 547, 564, 564, 583, 583, 590, 590, 600, 600]}, "(ζ, ζ, ζ)": {"ζ = 0": [0, 0, 0, 53, 53, 53, 60, 61, 61, 61, 65, 65, 65, 84, 84, 84, 84, 84, 98, 98, 98, 100, 100, 100, 106, 106, 106, 107, 107, 107, 107, 107, 112, 112, 113, "…", 551, 551, 551, 573, 586, 598, 599, 599, 599], "ζ = 1/2*": [51, 51, 51, 51, 58, 58, 58, 58, 67, 67, 67, 67, 76, 76, 76, 76, 79, 79, 79, 79, 91, 91, 91, 91, 103, 103, 103, 103, 109, 109, 109, 109, 116, 116, 116, 116, 124, 124, 124, 124, 132, 132, 132, 132, 133, 133, 133, 133, 137, 137, 137, 137, 140, 140, 140, 140, 148, 148, 148, 148, "…", 515, 515, 515, 515, 536, 536, 536, 536, 537, 537, 537, 537, 573, 573, 573, 573, 596, 596, 596, 596], "ζ = 1": [52, 52, 52, 52, 52, 52, 52, 52, 52, 52, 62, 62, 80, 80, 84, 84, 84, 84, 84, 84, 96, 96, 96, 96, 96, 96, 110, 110, 110, 110, 110, 110, 121, 121, 121, 121, 125, 125, 125, 125, 125, 125, 128, 128, 128, 128, 136, 136, 139, 139, 139, 139, 139, 139, 145, 145, 145, 145, 145, 145, 156, 156, 156, 156, 156, 156, 156, 156, 156, 156, "…", 502, 502, 502, 502, 502, 502, 505, 505, 505, 505, 505, 505, 545, 545, 545, 545, 545, 545, 567, 567, 590, 590, 590, 590, 590, 590]}}, "density_of_states": {"bin_width_cm-1": 40, "percent_of_modes": [1, 6, 9, 15, 15, 10, 9, 1, 1, 5, 5, 9, 9, 3, 3, 0]}, "mean_frequency_cm-1": 274, "mean_frequency_by_element_cm-1": {"Na": 162, "Li": 452, "In": 181, "F": 272}, "debye_temperature_of_the_mean_frequency_K": 525, "widest_gap_cm-1": 57, "branch_groups": [{"branches": 156, "range_cm-1": [0, 300], "kinetic_energy_percent": {"F": 62, "Na": 23, "In": 12}}, {"branches": 84, "range_cm-1": [357, 601], "kinetic_energy_percent": {"F": 57, "Li": 37}}], "zero_point_energy_meV_per_atom": 50.9, "vibrational_free_energy_meV_per_atom": {"50 K": 51, "100 K": 48, "200 K": 36, "298 K": 14, "600 K": -91, "1000 K": -287}, "vibrational_entropy_J_per_K_mol_atoms": {"50 K": 2.0, "100 K": 7.1, "200 K": 17.0, "298 K": 24.9, "600 K": 40.7, "1000 K": 53.1}, "isochoric_heat_capacity_J_per_K_mol_atoms": {"50 K": 4.3, "100 K": 10.7, "200 K": 17.9, "298 K": 21.0, "600 K": 23.8, "1000 K": 24.5}, "isochoric_specific_heat_at_298_K_J_per_g_K": 0.769, "mean_on_site_force_constant_N_per_m": {"Na": 39, "Li": 89, "In": 376, "F": 106}, "rms_displacement_along_one_axis_at_298_K_Å": {"Na": 0.135, "Li": 0.124, "In": 0.099, "F": 0.128}, "rms_displacement_along_one_axis_at_0_K_Å": {"Na": 0.071, "Li": 0.081, "In": 0.038, "F": 0.068}}, "structure": {"cell": {"a": 12.599}, "sites": [["Na", "24c", 0.125, 0, 0.25], ["Li", "24d", 0.375, 0, 0.25], ["In", "16a", 0, 0, 0], ["F", "96h", 0.0305, 0.055, 0.6524]], "relaxed_in": "r²SCAN", "starting_structure": "a measured one from the Crystallography Open Database"}, "ground_state": {"method": "r²SCAN", "program": "dft", "energy_above_hull_meV_per_atom": 0, "magnetic_order": "none"}, "notes_on_the_results": {"notes": ["The optical frequencies at Γ are without the shift of the longitudinal modes, which takes none above the highest.", "The zone's boundary is listed only where a wave doubles the cell. The softest mode there has 48% of its kinetic energy on In, 37% on F and 11% on Na. In moves furthest."]}, "run_times": {"this_property": ["r²SCAN single point, 19 runs: from 11 s (80 atoms, 16 k-points) to 1.7 min (160 atoms, 2×2×2 k-mesh) on 16 vCPUs, summing to 13 min.", "r²SCAN DFPT permittivity and Born charges with their ground state (80 atoms, 3×3×3 k-mesh, further k-points of its own for the field's response): 23 s on 16 vCPUs (AMD EPYC).", "phonopy, phonon spectrum and thermal properties from given force constants (80 atoms): 12 s on 4 vCPUs (AMD EPYC).", "phonopy, phonon density of states from given force constants (80 atoms): 3 s on 4 vCPUs (AMD EPYC).", "phonopy, phonon dispersion from given force constants (80 atoms): 3 s on 4 vCPUs (AMD EPYC).", "Together these used 3.5 vCPU-hours."]}}